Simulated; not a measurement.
{"formula": "Ga3AlN4", "space_group": "Cm", "property": "point defect", "of": {"defect": "N vacancy", "site": ["N", "2a", 0.4379, 0, 0.7712]}, "method": {"name": "DD-RSH-CAM supercell at one k-point, with the atoms held where r²SCAN left them after a search in PBEsol, and corrected for its size", "program": "VASP 6.6.1, with our DFT code for the band gap and the permittivities, and pydefect 0.10.1 for the correction", "known_error": "Seven anion vacancies' levels were 0.2 eV from measured ones on average."}, "notes": ["The remaining notes are on the crystal's structure and ground state.", "The gap in r²SCAN is typically 20 to 30% too narrow, by our tests."], "caution": "Some of these results are doubtful; see the notes after them.", "values": {"host_band_gap_eV": 4.26, "stable_charges": [3, 2, 1, 0, -1], "transition_levels": [{"charges": "+3/+2", "above_valence_band_eV": 0.8, "below_conduction_band_eV": 3.47}, {"charges": "+2/+1", "above_valence_band_eV": 0.85, "below_conduction_band_eV": 3.41}, {"charges": "+1/0", "above_valence_band_eV": 3.75, "below_conduction_band_eV": 0.51}, {"charges": "0/-1", "above_valence_band_eV": 3.99, "below_conduction_band_eV": 0.27}]}, "structure": {"cell": {"a": 11.647, "b": 3.164, "c": 5.477, "beta": 118.05}, "sites": [["Ga", "2a", 0, 0, 0], ["Ga", "2a", 0.2487, 0, 0.5817], ["Ga", "2a", 0.498, 0, 0.4964], ["Al", "2a", 0.7482, 0, 0.0808], ["N", "2a", 0.1908, 0, 0.1837], ["N", "2a", 0.4379, 0, 0.7712], ["N", "2a", 0.6879, 0, 0.6937], ["N", "2a", 0.9332, 0, 0.2651]], "relaxed_in": "r²SCAN", "starting_structure": "an ordered model of a disordered alloy, made by putting other elements into a structure from the Materials Project or the Crystallography Open Database and relaxing it with the learned potential PET-OMat"}, "ground_state": {"method": "r²SCAN", "program": "our DFT code", "energy_above_hull_meV_per_atom": 4, "magnetic_order": "none"}, "notes_on_the_results": {"notes": ["Charges from +3 to −3 were calculated, in a supercell of 72 atoms whose images lie 9.5 Å apart. There, at one mean-value k-point, away from Γ, VASP relaxed 21 defect structures with PBEsol, and then, with r²SCAN, the best at each charge that the defect held. A relaxation stops, often at its first step in the second functional, once it is predicted to gain under 4 meV more in the first or 8 meV in the second, and that gain is counted. One that runs out of steps may have up to 50 meV left. The size correction (after Kumagai and Oba) uses a static permittivity of 9.0 to 10.1 by axis. Of three sites it is on the one that is lowest at a charge of +3, by 0.25 and 0.87 eV in PBEsol. Its other charges were started only there, and on another site its levels may differ. Of the four sites that N has, only three were calculated.", "VASP then ran DD-RSH-CAM on six of the defect's structures and on the perfect cell, with the atoms held. Those are the states that were stable in r²SCAN or might become so, and the hybrid hasn't tested any other charge. The valence-band top is the perfect cell's highest level, moved by r²SCAN's step from its k-point to the true top, and the gap of 4.3 eV is DD-RSH-CAM's by our DFT code. DD-RSH-CAM's share of exact exchange falls from 100% at short range to 20% at long range, which is the inverse of the crystal's electronic permittivity, and is half way between at 0.3 Å.", "As the Fermi level rises through the gap, the defect's charge goes from +3 to +2, then +1, then 0, then −1. (+3/+2) lies 0.80 eV above the valence-band top and 3.47 eV below the conduction-band bottom. (+2/+1) lies 0.85 eV above the valence-band top and 3.41 eV below the conduction-band bottom. (+1/0) lies 3.75 eV above the valence-band top and 0.51 eV below the conduction-band bottom. (0/−1) lies 3.99 eV above the valence-band top and 0.27 eV below the conduction-band bottom.", "Counting from the valence-band top, the study from r²SCAN's energies, in HSE06's gap of 3.7 eV, has (+3/+2) at 0.35 eV; (+2/+1) at 0.42 eV; (+1/0) at 3.12 eV; (0/−1) at 3.40 eV. That puts (+3/+2) 3.38 eV, (+2/+1) 3.31 eV, (+1/0) 0.61 eV and (0/−1) 0.32 eV below HSE06's conduction-band bottom.", "At a charge of +3, its 4 nearest Ga (at first 1.94 Å away) move about 0.4 Å outwards. At a charge of +2, with one unpaired electron, its 4 nearest Ga (at first 1.94 Å away) move about 0.2 Å outwards. At a charge of +1, its 4 nearest Ga (at first 1.94 Å away) move by under 0.05 Å on average. At a charge of 0, with one unpaired electron and 58% of the atoms' spin on four Ga and one N, its 4 nearest Ga (at first 1.94 Å away) move about 0.05 Å inwards. At a charge of −1, its 4 nearest Ga (at first 1.94 Å away) move about 0.15 Å inwards.", "The charge +2 is stable by only 0.02 eV, which is within this method's error, so it may not be stable at all.", "Another form of this crystal is 1 meV per atom lower, so this one may be unstable to a distortion that this supercell can't hold."]}, "run_times": {"this_property": ["Our DFT code, r²SCAN DFPT permittivity and Born charges with their ground state (8 atoms, 200 k-points, further k-points of its own for the field's response): 10 s on 16 vCPUs (AMD EPYC).", "Our DFT code, RPA@r²SCAN dielectric matrix at one q-point with its ground state (8 atoms, 6 k-points, 799 empty bands, 150 eV screening cutoff): 14 s on 4 vCPUs (AMD EPYC).", "Our DFT code, DD-RSH-CAM single point (8 atoms, 135 k-points): 35 s on 16 vCPUs (AMD EPYC).", "Our DFT code, r²SCAN single point (8 atoms, 120 k-points): 7 s on 4 vCPUs (AMD EPYC).", "Our DFT code, HSE06 single point (8 atoms, 135 k-points): 28 s on 16 vCPUs (AMD EPYC).", "Our DFT code, r²SCAN single point with band energies (8 atoms, 243 k-points, bands at 4 k-points): 7 s on 4 vCPUs (AMD EPYC).", "Our DFT code, r²SCAN DFPT Γ-point phonons, permittivity and Born charges with their ground state (8 atoms, 200 k-points, further k-points of its own for the field's response): 19 s on 16 vCPUs (AMD EPYC).", "pydefect, finite-size charge corrections, 29 runs: 2 to 4 s each on 4 vCPUs, summing to 72 s.", "Its runs, timed or not, include those on the perfect crystal, and the semilocal search for the defect's structures."]}}